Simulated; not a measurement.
{"formula": "Ca3SbBO3", "space_group": "P6_3/mmc", "property": "lattice thermal conductivity", "of": {"temperature_K": 600}, "method": {"name": "the phonons' Boltzmann equation with three-phonon, four-phonon and isotope scattering, and wave-like tunnelling between branches, on forces from r²SCAN", "program": "The DFT code, phono3py 4.13 and FourPhonon 1.3, with our own scripts for the force constants", "known_error": "In our tests near 300 K, some in PBEsol, crystals that were too anharmonic for this method or had imaginary modes came out at 0.3 to 4 times the measured value."}, "notes": ["The crystal is taken as perfectly ordered, and any mixing of its elements on one kind of site, as in a solid solution, would usually lower the conductivity, and greatly if their masses differ widely.", "An element's sites are numbered in the order in which the structure lists them.", "Wavevectors q are in the reciprocal axes of the conventional cell.", "The values leave out spin–orbit coupling.", "The remaining notes are on the crystal's structure and ground state.", "The gap in r²SCAN is typically 20 to 30% too narrow, by our tests.", "With spin–orbit coupling a gap in r²SCAN is usually too narrow, so it needn't be nearer the real one than the gap without."], "caution": "Some of these results are doubtful; see the notes after them.", "structure": {"cell": {"a": 5.132, "c": 12.781}, "sites": [["Ca", "2b", 0, 0, 0.25], ["Ca", "4f", "1/3", "2/3", 0.6135], ["Sb", "2a", 0, 0, 0], ["B", "2c", "1/3", "2/3", 0.25], ["O", "6h", 0.4879, 0.9758, 0.25]], "relaxed_in": "r²SCAN", "starting_structure": "a calculated one, made by putting other elements into a structure from the Materials Project or the Crystallography Open Database and relaxing it with the learned potential PET-OMat"}, "values": {"conductivity_W_per_m_K": null}, "ground_state": {"method": "r²SCAN", "program": "dft", "energy_above_hull_meV_per_atom": 0, "magnetic_order": "none"}, "notes_on_the_results": {"notes": ["The conductivity isn't settled, since the calculation gives its phonons a mean width of 11.1% of their frequencies, which is too wide for the method, whose limit is 8%. That width may be the method's error, since the crystal has stiff bonds, with phonons up to 1330 cm⁻¹, and where such bonds swing, as in a molecular ion, this method can overstate four-phonon scattering. Without four-phonon scattering, whose calculated rates are unsure once they are so high, the mean width would be 5.3%. The fitted force constants give no imaginary phonon.", "The solution itself came to 1.42 W/(m K), as a mean over directions. That and the figures below may be far off, and count as no values. In our tests, crystals that were too anharmonic mostly came out at 0.4 to 0.9 times their measured conductivities, but CuI at 4 times. The force constants were fitted to the forces in 54 randomly displaced supercells, with Born charges found by perturbation theory with r²SCAN.", "By direction, the solution came to 1.40 W/(m K) in the plane of a and b, and 1.46 along c.", "The heat capacity is 2.06 MJ/(m³ K). In displacements as large as classical thermal motion's, the cubic forces are 22% of the harmonic ones. The strongest bonds set that figure, which says little of a loosely held atom. Over all the modes, most of which carry little heat, the phonons' widths are on average 11.1% of their frequencies, and would be 5.3% without four-phonon scattering. Four-phonon collisions make 21% of the scattering of those that carry the heat.", "Half of the heat is carried by phonons below 57 cm⁻¹, and nine tenths below 184, in a spectrum that reaches 1330 and whose widest gap runs from 975 to 1265. Half is carried by free paths of over 11 nm, in modes that hold 0.61% of the heat capacity. Half is carried by phonons that are faster than 3.1 km/s, and half by those that live longer than 3.4 ps. These medians follow whichever modes still carry the heat, so more scattering can raise them.", "By frequency, in steps of 25 cm⁻¹ from zero, the shares of the heat are 11, 35, 20, 12, 6, 3, 3, 2, 2 and 1%, with 5% above 250. By branch, counted from the lowest at each wavevector, the first 6 carry 22, 18, 23, 5, 9 and 2%, and the other 42 together 21%.", "These are the 8 modes with the largest shares of the heat on this mesh of 605 wavevectors, each with its number of equivalent wavevectors, its frequency, speed and lifetime, and their joint share: branch 3 at q = (0, 0, 1/5), ×2, 29 cm⁻¹, 5.5 km/s, 43 ps, 8.6%; branch 1 at q = (1/11, 0, 0), ×6, 22 cm⁻¹, 3.2 km/s, 23 ps, 6.1%; branch 3 at q = (1/11, 0, 1/5), ×12, 50 cm⁻¹, 5.3 km/s, 4.4 ps, 5.1%; branch 3 at q = (1/11, 0, 0), ×6, 43 cm⁻¹, 5.7 km/s, 4.6 ps, 3.8%; branch 2 at q = (1/11, 0, 1/5), ×12, 31 cm⁻¹, 3.5 km/s, 6.8 ps, 3.4%; branch 5 at q = (1/11, 0, 2/5), ×12, 67 cm⁻¹, 4.7 km/s, 3.7 ps, 2.7%; branch 2 at q = (0, 0, 1/5), ×2, 17 cm⁻¹, 3.3 km/s, 35 ps, 2.5%; branch 1 at q = (0, 0, 1/5), ×2, 17 cm⁻¹, 3.3 km/s, 35 ps, 2.5%. The modes nearest Γ also stand for the longer waves that the mesh misses, so their shares, and those of the lowest frequencies, depend on the mesh. The four-phonon rates are sampled at random, so the lifetime and share of a mode that is scattered mostly that way can be far off.", "It would be 30% higher without four-phonon scattering, 1% higher with one isotope of each element, and the same by relaxation times. Tunnelling between modes gives 25% of it, or 0.35 W/(m K), which is left out of the shares of the heat above. Our own correction for the longest sound waves, which phono3py's mesh samples poorly, gives 10% of the conductivity. In grains of 100 nm, whose walls scatter every phonon, it is 1.20 W/(m K), or 85% as much. Of the heat in those grains, tunnelling aside, half is carried below 67 cm⁻¹ and nine tenths below 204, and the lowest three branches carry 56%. With the bulk crystal's tunnelling, the conductivity within such a grain is 1.27 W/(m K) along a, 1.27 along b and 1.06 along c. Tunnelling isn't calculated again for the mean values without four-phonon scattering, with one isotope of each element and in grains, but is held at 0.35 W/(m K).", "By the fitted force constants, the lowest optical mode at Γ is 75 cm⁻¹, moving the atoms mostly perpendicular to c, with 92% of its kinetic energy on Sb; and the lowest mode of the waves that double the cell, at A, is 42 cm⁻¹, moving the atoms mostly perpendicular to c, with 44% of its kinetic energy on Sb, 38% on Ca (25% on Ca2 and 13% on Ca1) and 15% on O.", "At 600 K its phonons are strongly damped. Heat then also shifts their frequencies, which is left out, and can change the value by a third or more. The widths and the four-phonon share may be too high, and the conductivity too low, since the crystal has stiff bonds, with phonons up to 1330 cm⁻¹, and where such bonds swing, as in a molecular ion, this method can overstate four-phonon scattering.", "A separate calculation of its harmonic spectrum, by frozen waves, found no imaginary mode at its own wavevectors."]}, "run_times": {"this_property": ["Drawing of randomly displaced supercells: 1 s on 4 vCPUs (Intel Xeon).", "r²SCAN single point, 32 runs: from 15 s (48 atoms, 3 k-points) to 28 s (80 atoms, 2 k-points) on 4 vCPUs (AMD EPYC), summing to 12 min.", "r²SCAN single point, 26 runs: from 10 s (64 atoms, 4 k-points) to 23 s (80 atoms, 2×2×2 k-mesh) on 16 vCPUs (AMD EPYC), summing to 6.1 min.", "r²SCAN DFPT permittivity and Born charges with their ground state (16 atoms, 81 k-points, further k-points of its own for the field's response): 25 s on 16 vCPUs (AMD EPYC).", "phono3py and FourPhonon, phonon Boltzmann transport with three-phonon scattering and randomly sampled four-phonon processes, after a fit of force constants to given forces (16 atoms, 605 three-phonon q-points): 4.8 min on 16 vCPUs (AMD EPYC).", "Together these used 3.8 vCPU-hours."]}}